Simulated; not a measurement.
{"formula": "Ca3Cu2Zn2As4", "space_group": "P-3m1", "property": "self-trapping of a carrier as a small polaron", "of": {"carrier": "electron"}, "method": {"name": "r²SCAN supercell at one k-point, searched from several distortions in PBEsol, with the carrier's self-interaction avoided by taking its energy from an orbital of the distorted, neutral cell and its forces from a run with a twentieth of it", "program": "VASP 6.6.1, with our DFT code for the permittivities", "known_error": "In 34 cases in oxides and halides, of which only three were free holes, it agreed with measurement on whether a carrier traps itself."}, "notes": ["A starting distortion around a single atom was calculated for Ca and Cu, and for no other element.", "Only a few of the crystal's bonds and sites were distorted, so a trap elsewhere isn't ruled out."], "caution": "The crystal's structure or ground state is in some doubt; see the notes after the results.", "values": {"trapping_energy_eV": 0.0}, "structure": {"cell": {"a": 4.155, "c": 14.911}, "sites": [["Ca", "1a", 0, 0, 0], ["Ca", "2c", 0, 0, 0.2661], ["Cu", "2d", "1/3", "2/3", 0.1347], ["Zn", "2d", "1/3", "2/3", 0.5616], ["As", "2d", "1/3", "2/3", 0.3876], ["As", "2d", "1/3", "2/3", 0.8669]], "relaxed_in": "r²SCAN", "starting_structure": "a calculated one from the Open Quantum Materials Database"}, "ground_state": {"method": "r²SCAN", "program": "our DFT code", "energy_above_hull_meV_per_atom": 0, "magnetic_order": "none"}, "notes_on_the_results": {"notes": ["The supercell has 77 atoms, and its images lie 11.0 Å apart. In that cell, at one mean-value k-point, away from Γ, VASP relaxed four starting distortions with PBEsol, in which none bound the electron, and then the likeliest of them with r²SCAN. In r²SCAN, at that k-point, the undistorted cell's lowest empty orbital is 53% on Ca, 30% on Cu, 10% on As and 7% on Zn, counting only what lies within spheres about the atoms, which would miss much of it if it is s-like.", "No self-trapped electron was found. From the likeliest starting structure it spread too far to count as localised in both functionals, even when the forces that it exerts on the atoms were artificially increased. So the trapping energy is given as 0. A large polaron, wider than the cell, isn't ruled out.", "The remaining notes are on the crystal's structure and ground state.", "In r²SCAN, a gap as narrow as this crystal's is often half the real one, or less."]}, "run_times": {"this_property": ["Our DFT code, r²SCAN single point (11 atoms, 72 k-points): 8 s on 4 vCPUs (AMD EPYC).", "Our DFT code, r²SCAN DFPT permittivity and Born charges with their ground state (11 atoms, 54 k-points): 3.0 min on 16 vCPUs (AMD EPYC).", "Our DFT code, r²SCAN DFPT Γ-point phonons with their ground state (11 atoms, 54 k-points): 8.1 min on 16 vCPUs (AMD EPYC)."]}}